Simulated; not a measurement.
{"fragment": "H2", "formula": "H2", "covered_by": "hfac*, 3 in the cell, or 1.9 a nm²", "abbreviations": {"hfac": "hexafluoroacetylacetonate, C5HO2F6"}, "face": "Ru(0001)", "about": "Part of a network of reactions for the thermal atomic layer deposition of Ru on itself. The slab was cut from the crystal at rev-vdW-DF2's lattice (a = 2.711, c = 4.276 Å), and is 6.4 Å thick, with its lowest 50% of atoms held. In rev-vdW-DF2's tests of this slab with Cl, CO and an adatom, a finer k-mesh than the energies' moved an energy of adsorption by up to 0.01 eV (0.5%), a wider cell (where the site was the same) by 0.01 eV (0.6%), and more held layers by 0.07 eV (3.3%), where the percentages are of those energies' mean size.", "method": "Plane-wave PAW DFT in our DFT code. rev-vdW-DF2 made the structures and vibrations, from starts that learned potentials proposed, and r²SCAN+rVV10, optB88-vdW and RPBE are single points on those structures. optB88-vdW is close kin to rev-vdW-DF2, so their agreement shows little. RPBE has no dispersion, so it binds large fragments too weakly, to the slab and to each other. A star marks what is adsorbed. Energies are electronic, with no zero-point energy unless they say so. PET-MAD ran with D3 dispersion. The slab is Ru100, with its lowest 50 atoms held, in a cell of 1.59 nm² by 25 Å, with a dipole correction. Its k-mesh is 2×2 shifted for structures and 3×3 shifted for energies, which are extrapolated from a Gaussian smearing of 0.2 eV. Each energy had a search for lower electronic states. rev-vdW-DF2's also tested for a magnet, and the other methods have spin only where it found one. In a bond or a structure the slab's atoms are marked (s) and the layer's (l), and z is from the slab's highest atom under the layer alone. Atoms count as bonded within 1.22 times the sum of their covalent radii plus 0.1 Å, and hollows of different stacking aren't told apart. Wavenumbers are with the slab held still, so by the reduced mass the stretch of a bond to one of its atoms is too low, by up to about half where that atom is much the lighter. The layer is held still too, so the stretch of a heavy atom's bond to one of its light atoms can be several times too low. The layer's copies are spectators, and whatever the equation names is added to them. Every structure has that same count, which stay whole on the slab but are arranged anew, and its energy is taken against the layer alone, as its own search arranged it, which needn't be the lowest way. What is added can squeeze the spectators into the rest of a small cell, which can cost more than on a wide face at this coverage. Only a metal atom that is added, bare or in a complex, may bond to spectators, and not if one of its ligands is their like. Any other bond to one counts as another species, and so as another step. Whether such a layer would form, or last at a process's temperature, isn't tested here.", "the_layer_alone_in_rev-vdW-DF2": {"copies_by_their_bonds": {"C to 1 Ru (×3); O to 2 Ru (×2)": 1, "C to 1 Ru (×2); C to 2 Ru; O to 2 Ru (×2)": 1, "C to 1 Ru (×3); O to 1 Ru; O to 2 Ru": 1}}, "known_errors": ["Against 9 binding energies of H, O and small molecules on Ru, Rh and Ir, derived from measurements, the mean absolute error was 0.33 eV (29% of the mean size) in rev-vdW-DF2, 0.49 (43%) in r²SCAN+rVV10, 0.33 (29%) in optB88-vdW and 0.29 (25%) in RPBE. In rev-vdW-DF2, all of them were too strong. RPBE's error is mostly that of NH₃ and two alkanes, which it binds too weakly or not at all. In rev-vdW-DF2, 7 differences between them of over 0.2 eV (0.61 on average) were 25% off, and 100% had the right sign. So rev-vdW-DF2 missed our pass mark (0.2 eV and 25%, with differences under 50% off and 85% right in sign). Trends between faces are barely tested. No measured case had a halogen, a precursor or a large ligand, or was on Mo or a compound.", "That check is of clean faces. Among spectators only two values were checked, water's binding among O on Ru and CO's barrier to burning among O on Rh (with 0.44 of a layer, against the measured 0.5), and the mean absolute error was 0.18 eV (20% of the mean size) in rev-vdW-DF2, 0.33 (37%) in r²SCAN+rVV10, 0.18 (21%) in optB88-vdW and 0.27 (30%) in RPBE. These are too few for a pass.", "A lower arrangement may exist. A fragment that is no step's reactant has seldom had such a start.", "Of 161 random states and tops on covered faces, a search twice as long from another seed found one lower by over 0.1 eV for 29 (18%), by 1.12 eV at most, and only a higher one for 25. It found one for 1 of the 2 that had none.", "In 14 random cases with no spin in the narrower cells, VASP's r²SCAN+rVV10 gave the saddles' heights over their two ends within 0.008 eV of this program's on average (1.0% of their mean size), and 0.04 eV at worst."], "search": "The learned potential PET-MAD relaxed 56 starts, and then 48 changes to the lowest. The starts brought the free molecule down onto the layer or into a hole in it, or took its poses from the clean face, so a lower form may lie behind a barrier. Some were set aside, as it left the surface (2 starts). Another learned potential relaxed the lowest again. DFT relaxed 4 of the proposed structures.", "reaction": "H2(g) → H2*", "its_energy_eV": {"covered": {"rev-vdW-DF2": -0.58, "r²SCAN+rVV10": -0.74, "optB88-vdW": -0.51, "RPBE": -0.24, "range": "0.50 eV, 97% of their mean size (0.23 eV without RPBE)", "signs": "agree"}}, "entrance": "PET-MAD pressed the molecule through the layer onto the slab and lifted it off in several ways, and DFT relaxed only the highest point of the lowest one or two, with the height of its centre held and springs that keep its bonds from stretching far, which can raise it. A point whose layer then moved by over 0.8 Å is passed over, so the easiest way in may be lower. It lay 5.9 Å from the slab, and at -0.01 eV against the free molecule in rev-vdW-DF2. So no clear barrier over the gas was seen, but the potential may hide one further in.", "in_rev-vdW-DF2": {"bonded": "H to 1 Ru (×2)", "bonds_to_the_slab_Å": {"H1–Ru(s)": [1.77], "H2–Ru(s)": [1.76]}, "own_bonds_Å": {"H1–H2": 0.88}, "bader_charge_e": 0.02, "bader_charges_e": {"H1": 0.01, "H2": 0.01}, "work_function_eV": {"the_layer_alone": 5.71, "with_it": 5.66}, "wavenumbers_cm-1": "316 329 427 903 1636 2577", "to_the_nearest_spectators_Å": ["H1–F(l) 2.58", "H1–F(l) 2.63", "H2–F(l) 2.86"], "structure_Å": "H1 0.00 0.00 1.58; H2 0.87 -0.16 1.56; Ru(s) 0.38 -0.14 -0.14; F(l) -0.32 -2.42 2.40; F(l) -1.07 2.24 2.44; F(l) 3.53 -0.69 2.47"}, "notes": ["So that value says nothing of the layer's effect, and isn't given."], "run_times": ["a search for a fragment's layers with the learned potential PET-MAD (212 atoms): 6,185 s on 16 vCPUs (AMD EPYC).", "anneals by molecular dynamics, and relaxations with a learned potential, and not DFT (142 atoms): 141 s on one shared H100.", "relaxations with a learned potential, and not DFT, 2 runs (142 to 144 atoms): 2 s each on one shared H100.", "rev-vdW-DF2 relaxation of a slab in our DFT code, 8 runs (142 to 144 atoms): 276 to 561 s each on 16 vCPUs (AMD EPYC, Intel Xeon).", "a run of our DFT code that needed more memory, 2 runs (142 atoms): 402 to 1,052 s each on 16 vCPUs (AMD EPYC).", "rev-vdW-DF2 single point on a slab in our DFT code, with a search for lower electronic states, 2 runs (142 atoms): 476 to 527 s each on 32 vCPUs (AMD EPYC).", "a search for a fragment's poses with the learned potential PET-MAD (102 atoms): 235 s on 16 vCPUs (AMD EPYC).", "a search for a fragment's poses among spectators with the learned potential PET-MAD (144 atoms): 1,990 s on 16 vCPUs (Intel Xeon).", "r²SCAN+rVV10 single point on a slab in our DFT code, with a search for lower electronic states, 3 runs (142 to 144 atoms): 395 to 730 s each on 16 vCPUs (AMD EPYC, Intel Xeon).", "optB88-vdW single point on a slab in our DFT code, with a search for lower electronic states, 3 runs (142 to 144 atoms): 246 to 396 s each on 16 vCPUs (Intel Xeon).", "RPBE single point on a slab in our DFT code, with a search for lower electronic states, 3 runs (142 to 144 atoms): 117 to 310 s each on 16 vCPUs (AMD EPYC, Intel Xeon).", "rev-vdW-DF2 single point on a slab in our DFT code, with a search for lower electronic states, 3 runs (142 to 144 atoms): 82 to 2,195 s each on 16 vCPUs (AMD EPYC, Intel Xeon).", "rev-vdW-DF2 force constants of an adsorbate by finite differences in our DFT code (144 atoms): 795 s on 16 vCPUs (Intel Xeon).", "rev-vdW-DF2 relaxation with a molecule's height held in our DFT code, with the learned potential PET-MAD choosing the steps, 2 runs (144 atoms): 565 to 676 s each on 16 vCPUs (Intel Xeon)."]}